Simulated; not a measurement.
{"formula": "C7H6ClN5Zn", "space_group": "Cc", "property": "effective masses", "method": {"name": "r²SCAN+rVV10 without spin–orbit coupling or phonons, as the bare bands' conductivity masses, averaged over each edge's carriers at 300 K", "program": "The DFT code and BoltzTraP2 26.3.1"}, "notes": ["A carrier's mass is the harmonic mean over directions.", "The distance to the next band is the least at one k-point, among the states within 0.1 eV of the edge.", "Values are capped at 50 mₑ. A heavier mass is only rough, and the interpolation's noise can make it far too light.", "The remaining notes are on the crystal's structure and ground state.", "The gap in r²SCAN+rVV10 is typically 20 to 30% too narrow, by our tests."], "caution": "Some of these results are doubtful; see the notes after them.", "structure": {"cell": {"a": 7.047, "b": 15.741, "c": 8.455, "beta": 101.37}, "sites": [["Zn", "4a", 0.0004, 0.1394, 0.0019], ["C", "4a", 0.049, 0.4838, 0.6748], ["C", "4a", 0.0897, 0.4304, 0.1629], ["C", "4a", 0.1709, 0.4249, 0.6259], ["C", "4a", 0.2518, 0.4057, 0.1034], ["C", "4a", 0.2589, 0.2608, 0.2231], ["C", "4a", 0.3082, 0.3138, 0.0916], ["C", "4a", 0.3667, 0.4688, 0.056], ["N", "4a", 0.1327, 0.1652, 0.353], ["N", "4a", 0.1385, 0.1948, 0.2042], ["N", "4a", 0.2442, 0.2116, 0.4582], ["N", "4a", 0.326, 0.2722, 0.3805], ["N", "4a", 0.3265, 0.4485, 0.567], ["H", "4a", -0.0053, 0.3836, 0.2006], ["H", "4a", 0.1454, 0.3571, 0.6315], ["H", "4a", 0.2381, 0.2865, 0.9756], ["H", "4a", 0.4641, 0.3104, 0.0963], ["H", "4a", 0.4236, 0.0366, 0.2209], ["H", "4a", 0.4941, 0.4531, 0.0078], ["Cl", "4a", 0.2102, 0.0928, 0.8616]], "relaxed_in": "r²SCAN+rVV10", "starting_structure": "a measured one from the Crystallography Open Database"}, "values": {"electron_mass_mₑ": 4.0, "electron_masses_by_direction_mₑ": {"at 4° from the normal to the ab plane": 1.6, "at 4° from a": 8.9, "along b": "over 50"}, "electron_density_of_states_mass_mₑ": 5.9, "effective_density_of_conduction_states_at_300_K_per_cm3": 3.6e+20, "conduction_bottom_at": "Γ", "distance_to_the_next_conduction_band_eV": 0.25, "hole_mass_mₑ": 2.2, "hole_masses_by_direction_mₑ": {"at 17° from [101]": 0.93, "at 7° from [10−1]": 3.6, "along b": "over 50"}, "hole_density_of_states_mass_mₑ": 4.2, "effective_density_of_valence_states_at_300_K_per_cm3": 2.2e+20, "valence_top_at": "Γ", "distance_to_the_next_valence_band_eV": 0.33}, "ground_state": {"method": "r²SCAN+rVV10", "program": "dft", "energy_above_hull_meV_per_atom": 230, "magnetic_order": "none"}, "notes_on_the_results": {"notes": ["Electrons, whose edge lies at Γ: 1.56 mₑ at 4° from the normal to the ab plane, 8.91 at 4° from a and 210 along b, with a harmonic mean of 3.95. Their density-of-states mass, with all bands and valleys, is 5.88 mₑ. At the edge's own wavevector, the next band lies 0.52 eV higher. Among the states within 0.1 eV of the edge, that vertical distance falls to about 0.25 eV.", "Holes, whose edge lies at Γ: 0.93 mₑ at 17° from [101], 3.59 at 7° from [10−1] and 330 along b, with a harmonic mean of 2.22. Their density-of-states mass, with all bands and valleys, is 4.25 mₑ. At the edge's own wavevector, the next band lies 0.52 eV lower. Among the states within 0.1 eV of the edge, that vertical distance falls to about 0.33 eV."], "on_the_method": {"known_error": "We have no test on bands as narrow as its electrons', whose masses depend strongly on the functional, and whose real carriers often hop as small polarons, while in our tests the holes' masses of nine semiconductors were 13% off HSE06's."}}, "run_times": {"this_property": ["r²SCAN+rVV10 single point with band energies, 5 runs (40 atoms, 24 k-points): from 23 s (bands at 39 k-points) to 67 s (bands at 320 k-points) on 16 vCPUs (AMD EPYC), summing to 4.4 min.", "BoltzTraP2, band interpolation and Boltzmann transport (40 atoms, 4 bands, 538 irreducible k-points): 3 s on 4 vCPUs (Intel Xeon).", "Together these used 71 vCPU-minutes."]}}